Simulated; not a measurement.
{"formula": "CaB5O7F3", "space_group": "Cmc2_1", "property": "effective masses", "method": {"name": "r²SCAN without spin–orbit coupling or phonons, as the bare bands' conductivity masses, averaged over each edge's carriers at 300 K", "program": "The DFT code and BoltzTraP2 26.3.1", "known_error": "We have no test on bands as narrow as its holes', whose masses depend strongly on the functional, and whose real carriers often hop as small polarons, while in our tests the electrons' masses of 12 semiconductors were 8% off HSE06's."}, "notes": ["A carrier's mass is the harmonic mean over directions.", "The distance to the next band is the least at one k-point, among the states within 0.1 eV of the edge.", "The remaining notes are on the crystal's structure and ground state.", "The gap in r²SCAN is typically 20 to 30% too narrow, by our tests."], "values": {"electron_mass_mₑ": 0.64, "electron_masses_by_direction_mₑ": {"along b": 0.57, "along c": 0.65, "along a": 0.72}, "electron_density_of_states_mass_mₑ": 0.64, "effective_density_of_conduction_states_at_300_K_per_cm3": 1.3e+19, "conduction_bottom_at": "Γ", "distance_to_the_next_conduction_band_eV": 0.6, "hole_mass_mₑ": 3.5, "hole_masses_by_direction_mₑ": {"along c": 1.6, "along a": 6.3, "along b": 11}, "hole_density_of_states_mass_mₑ": 4.1, "effective_density_of_valence_states_at_300_K_per_cm3": 2.1e+20, "valence_top_at": "Γ", "distance_to_the_next_valence_band_eV": 0.03}, "structure": {"cell": {"a": 9.895, "b": 8.38, "c": 7.947}, "sites": [["Ca", "4a", 0, 0.2393, 0], ["B", "4a", 0, 0.1726, 0.3772], ["B", "8b", 0.1338, 0.3618, 0.5769], ["B", "8b", 0.2362, 0.2328, 0.3245], ["O", "4a", 0, 0.3119, 0.4978], ["O", "8b", 0.1158, 0.1748, 0.2691], ["O", "8b", 0.1441, 0.2936, 0.7436], ["O", "8b", 0.2449, 0.3172, 0.4703], ["F", "4a", 0, 0.0317, 0.4782], ["F", "8b", 0.1304, 0.4685, 0.0884]], "relaxed_in": "r²SCAN", "starting_structure": "a calculated one from the Open Quantum Materials Database"}, "ground_state": {"method": "r²SCAN", "program": "dft", "energy_above_hull_meV_per_atom": 0, "magnetic_order": "none"}, "run_times": {"this_property": ["r²SCAN single point with band energies, 5 runs (32 atoms, 32 k-points): from 13 s (bands at 36 k-points) to 83 s (bands at 320 k-points) on 16 vCPUs (AMD EPYC), summing to 3.8 min.", "BoltzTraP2, band interpolation and Boltzmann transport (32 atoms, 7 bands, 278 irreducible k-points): 6 s on 4 vCPUs (Intel Xeon).", "Together these used 61 vCPU-minutes."]}}